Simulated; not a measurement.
{"formula": "Na2Ru2O7", "space_group": "C2/m", "property": "magnetic ground state among collinear orders", "method": {"name": "r²SCAN", "program": "dft", "known_error": "On insulators without a U in our tests, it told rightly whether a magnet has a net moment or is an antiferromagnet in 124 of 135, missed measured ordered moments by 0.4 μB on average, and gave an order to 9 of 22 that really have none. Its competing phases and elements may have used any of our builds. Put on one zero, their energies agreed within 0.13 meV per atom in nine of ten, but about one magnetic run in fifty ended in another state."}, "notes": ["The moments are spins alone, and a site's is that within a sphere whose radius is about 0.4 of its atom's shortest bond. That holds only a third to three quarters of a 4d or 5d ion's spin.", "A label such as O3 counts that element's sites, in the structure's order."], "caution": "Some of these results are doubtful; see the notes after them.", "structure": {"cell": {"a": 6.292, "b": 9.823, "c": 5.502, "beta": 101.4}, "sites": [["Na", "4g", 0, 0.3185, 0], ["Ru", "4i", 0.2557, 0, 0.3817], ["O", "2c", 0, 0, 0.5], ["O", "4i", 0.4312, 0, 0.6924], ["O", "8j", 0.2134, 0.1496, 0.2109]], "relaxed_in": "r²SCAN", "starting_structure": "a calculated one from the Alexandria database"}, "values": {"magnetic_order": "antiferromagnetic", "kind_of_order_is_decided_in_this_method": true, "net_moment_μB_per_formula_unit": 0.0, "site_moments_μB": {"Ru": [0.65, -0.65], "O3": [0.17, -0.17]}, "list_of_orders": [{"order": "the ground state's order (spins opposed in all of the Ru–Ru pairs at 3.09 Å, all at 3.72 Å, all at 4.66 Å and none at 5.14 Å)", "energy_meV_per_magnetic_atom": -125}, {"order": "spins opposed in all of the Ru–Ru pairs at 3.09 Å, all at 3.72 Å, none at 4.66 Å and none at 5.14 Å", "energy_meV_per_magnetic_atom": -123}, {"order": "spins opposed in all of the Ru–Ru pairs at 3.09 Å, all at 3.72 Å, all at 4.66 Å and all at 5.14 Å", "energy_meV_per_magnetic_atom": -123}, {"order": "spins opposed in all of the Ru–Ru pairs at 3.09 Å, all at 3.72 Å, none at 4.66 Å and all at 5.14 Å", "energy_meV_per_magnetic_atom": -122}, {"order": "parallel spins (0.4 μB on Ru)", "energy_meV_per_magnetic_atom": 0}]}, "ground_state": {"method": "r²SCAN", "program": "dft", "energy_above_hull_meV_per_atom": 21}, "notes_on_the_results": {"notes": ["By their coarse meshes of k-points, the list's energies can be several meV off.", "Spins are opposed in all of the Ru–Ru pairs at 3.09 Å and in all at 3.70 Å. The spins form alternating (100) layers, 3.1 Å apart. The pairs that O bridges at over 140° are Ru–O–Ru at 3.70 Å (180°), all opposed.", "This is the lowest state found from 13 collinear starts. The list's distances and energies, per Ru, are from rougher runs with fewer k-points, on the structure relaxed from parallel spins. With the two compared states relaxed and with the full k-points, this state lies 154 meV per Ru below parallel spins. The list leaves out further states, from −102 up. In the list, the state at 0 is a metal.", "Without a U, the gap in r²SCAN of a compound with moments on an open d shell can be several times too narrow.", "The ground state leaves out spin–orbit coupling, which is strong on Ru, and can change or remove the moments, and with them the order and any gap."]}}